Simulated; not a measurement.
{"formula": "Sr2Ag3In4Sn", "space_group": "P-4m2", "property": "electric field gradients and quadrupole couplings", "method": {"name": "r²SCAN", "program": "dft", "known_error": "In our tests on 74 crystals, 83 quadrupole couplings of various elements lay typically 10% from the measured ones, and within 25% four times in five, though small ones can be far off."}, "notes": ["The gradients are for atoms at rest. Vzz is the tensor's principal value of largest size. A coupling is the size of eQVzz/h, for the isotope's tabulated quadrupole moment Q (Stone, IAEA, INDC(NDS)-0833, 2021). A site's number counts its element's sites in the structure's order.", "Spin–orbit coupling is left out, which can move the gradients at and beside In and Sn. In our tests it moved some heavy elements' by next to nothing, and Bi's in Bi₂Se₃ by over half."], "caution": "Some of these results are doubtful; see the notes after them.", "values": {"sites": {"Sr": {"Vzz_1e21_V_per_m2": 2.82, "asymmetry": 0.61, "isotope": "87Sr", "quadrupole_coupling_size_MHz": 20.8, "highest_NQR_line_MHz": 3.36}, "Ag1": {"Vzz_1e21_V_per_m2": -2.74, "asymmetry": 0.0}, "Ag2": {"Vzz_1e21_V_per_m2": -3.29, "asymmetry": 0.3}, "In1": {"Vzz_1e21_V_per_m2": -8.04, "asymmetry": 0.0, "Vzz_axis": "along c", "isotope": "115In", "quadrupole_coupling_size_MHz": 150, "highest_NQR_line_MHz": 25.0}, "In2": {"Vzz_1e21_V_per_m2": -5.99, "asymmetry": 0.0, "Vzz_axis": "along c", "isotope": "115In", "quadrupole_coupling_size_MHz": 112, "highest_NQR_line_MHz": 18.6}, "In3": {"Vzz_1e21_V_per_m2": -5.75, "asymmetry": 0.14, "Vzz_axis": "along c (towards a neighbouring Ag)", "isotope": "115In", "quadrupole_coupling_size_MHz": 107, "highest_NQR_line_MHz": 17.9}, "Sn": {"Vzz_1e21_V_per_m2": -6.75, "asymmetry": 0.0}}}, "structure": {"cell": {"a": 4.591, "c": 12.351}, "sites": [["Sr", "2g", 0, 0.5, 0.2573], ["Ag", "1a", 0, 0, 0], ["Ag", "2g", 0, 0.5, 0.636], ["In", "1c", 0.5, 0.5, 0.5], ["In", "1d", 0, 0, 0.5], ["In", "2g", 0, 0.5, 0.8559], ["Sn", "1b", 0.5, 0.5, 0]], "relaxed_in": "r²SCAN", "starting_structure": "a calculated one from the Alexandria database"}, "ground_state": {"method": "r²SCAN", "program": "dft", "energy_above_hull_meV_per_atom": 35, "magnetic_order": "none"}, "notes_on_the_results": {"notes": ["By Löwdin's projections, In1's p orbital along the axis of Vzz holds 0.92 electrons, and the two across it 0.70 each on average; In2's p orbital along the axis of Vzz holds 0.89 electrons, and the two across it 0.70 each on average; In3's p orbital along the axis of Vzz holds 0.83 electrons, and the two across it 0.77 each on average. These counts move charge from anions to cations, so they compare only between sites with like neighbours, and to about 0.03 electron. In our tests such counts followed large changes of a gradient, but not always those of about 10%.", "At Sr, Ag1, Ag2 and Sn, a coarser mesh of k-points may change the gradient by up to a quarter, or by 0.04 × 10²¹ V/m² where it is small."]}, "run_times": {"this_property": ["r²SCAN single point with electric field gradients, 2 runs (10 atoms): 14 s (726 k-points) and 36 s (1,568 k-points) on 16 vCPUs.", "r²SCAN single point (10 atoms, 324 k-points): 49 s on 4 vCPUs (Intel Xeon).", "Together these used 17 vCPU-minutes."]}}